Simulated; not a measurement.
{"formula": "BaCu2SiSe3S", "space_group": "P1", "property": "Bader charges", "method": {"name": "r²SCAN+rVV10, with Bader's analysis of the density", "program": "our DFT code", "known_error": "In our tests on over 100 crystals, our DFT code's and VASP's mean charges of an element differed by 0.01 e in the median, and by about 0.3 e at most, in perchlorates, where our DFT code's match a calculation with all the electrons."}, "notes": ["Sites are numbered by element in the order of the structure's list, and are given only where an element's atoms differ by 0.05 e or more.", "A Bader charge is not an oxidation state: in a salt it's usually smaller, and in an alloy it also counts how the atoms share the space.", "Our own script averages the atoms' charges, and gives any maximum of the density on a bond between two like atoms of a non-metal or metalloid to those atoms.", "The remaining notes are on the crystal's structure and ground state.", "r²SCAN+rVV10 puts Cu's and Ag's filled d levels too high, so such a compound's gap is typically 0.6 to 1.1 eV too narrow, and can close."], "caution": "The crystal's structure or ground state is in some doubt; see the notes after the results.", "structure": {"cell": {"a": 6.351, "b": 6.191, "c": 6.464, "alpha": 78.85, "beta": 61.42, "gamma": 59.36}, "sites": [["Ba", "1a", 0, 0, 0], ["Cu", "1a", 0.4793, 0.2939, 0.5899], ["Cu", "1a", 0.3563, 0.7607, 0.3966], ["Si", "1a", -0.0136, 0.5081, 0.516], ["Se", "1a", 0.3698, 0.4806, 0.1876], ["Se", "1a", 0.5993, 0.852, 0.513], ["Se", "1a", 0.9336, 0.1719, 0.5038], ["S", "1a", 0.0267, 0.5196, 0.8213]], "relaxed_in": "r²SCAN+rVV10", "starting_structure": "a calculated one from the Open Quantum Materials Database"}, "values": {"mean_charges_e": {"Ba": 1.49, "Cu": 0.38, "Si": 2.31, "Se": -1.09, "S": -1.28}, "charges_of_unlike_sites_e": {"Cu1": 0.41, "Cu2": 0.35}, "mean_basin_volumes_Å3": {"Ba": 27.1, "Cu": 16.2, "Si": 7.6, "Se": 31.3, "S": 30.3}}, "ground_state": {"method": "r²SCAN+rVV10", "program": "our DFT code", "energy_above_hull_meV_per_atom": 51, "magnetic_order": "none"}, "notes_on_the_results": {"notes": ["The remaining notes are on the crystal's structure and ground state.", "The crystal's relaxation moved far from the starting structure."]}, "run_times": {"this_property": ["Our DFT code, r²SCAN+rVV10 single point with Bader charges (8 atoms, 6×6×6 k-mesh): 27 s on 16 vCPUs (AMD EPYC)."]}}